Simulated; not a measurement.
{"formula": "CH3NH3AsO2·H2O", "space_group": "P2_1", "property": "surface energy and band edges", "of": {"face": "(0 0 1)", "termination": "H, with O at 0.45 Å beneath it as cut"}, "method": {"name": "r²SCAN+rVV10 on a slab, with HSE06 for the band edges that are marked so", "program": "dft", "known_error": "In our tests on ten faces, ionisation energies were on average 0.4 eV off in HSE06 and 0.8 in r²SCAN, and up to 1.1 and 1.7 too low (MgO), and seven faces' affinities 0.3 and 0.4 eV off on average, and up to 0.9 and 1.2; the surface energy is untested."}, "notes": ["Layers, chains or molecules can stay where the learned potential left them, with forces under the limit, so the outer atoms' moves are unsure.", "The cut breaks only hydrogen bonds, 7.9 H···O (1.69 Å) per nm², for the two new faces together.", "The slab is bare and stoichiometric. A learned potential (PET-OMat) chose its cut and starting positions, from which r²SCAN+rVV10 relaxed it, with its middle held. A reconstruction may have been missed.", "The remaining notes are on the crystal's structure and ground state.", "The gap in r²SCAN+rVV10 is typically 20 to 30% too narrow, by our tests."], "values": {"surface_energy_J_per_m2": 0.26, "ionisation_energy_eV": 5.57, "electron_affinity_eV": 1.34, "ionisation_energy_hse06_eV": 6.06, "electron_affinity_hse06_eV": 0.92, "gap_at_face_eV": 4.23, "tensile_surface_stress_averaged_over_directions_N_per_m": 0.1, "outer_atoms_move_out_from_slab_middle_A": {"H": 0.14}}, "structure": {"cell": {"a": 5.411, "b": 4.652, "c": 10.226, "beta": 94.47}, "sites": [["C", "2a", 0.0411, 0, 0.1603], ["H", "2a", 0.1102, 1.0002, 0.3623], ["H", "2a", 0.1212, 0.4986, 0.9097], ["H", "2a", 0.149, 0.1939, 0.1462], ["H", "2a", 0.1491, 0.6806, 0.6899], ["H", "2a", 0.1453, 0.3096, 0.6904], ["H", "2a", 0.1549, 0.8116, 0.145], ["H", "2a", 0.4206, 0.0025, 0.85], ["H", "2a", 0.4989, 0.8283, 0.9804], ["As", "2a", 0.4371, 0.4883, 0.395], ["O", "2a", 0.3004, 0.9944, 0.6877], ["O", "2a", 0.4349, 0.1094, 0.4431], ["O", "2a", 0.4859, 0.5156, 0.0635], ["N", "2a", 0.0415, 0.4964, 0.7048]], "relaxed_in": "r²SCAN+rVV10", "starting_structure": "a measured one from the Crystallography Open Database", "slab": {"atoms": 84, "thickness_A": 30.6, "surface_cell": {"a": 4.65, "b": 5.41, "gamma": 90.0}}}, "ground_state": {"method": "r²SCAN+rVV10", "program": "dft", "energy_above_hull_meV_per_atom": 66, "magnetic_order": "none"}, "notes_on_the_results": {"notes": ["Another cut of this face gives 0.22 J/m², as the mean of its two sides."]}, "run_times": {"this_property": ["The learned potential PET-OMat, first guess at the structure, which DFT may not use (28 atoms): 9 s on 4 vCPUs (AMD EPYC).", "The learned potential PET-OMat, screening and relaxations of candidate slabs, 3 runs (at most 128 atoms): from 4.0 min (1 face) to 20 min (13 faces) on 16 vCPUs (AMD EPYC), summing to 30 min.", "r²SCAN+rVV10 relaxation in a fixed cell, 10 runs (cell with vacuum): from 28 s (84 atoms, 12 k-points, 5 steps) to 4.8 min (140 atoms, 8 k-points, 7 steps) on 16 vCPUs (Intel Xeon), summing to 13 min.", "r²SCAN+rVV10 single point, 20 runs: from 7 s (28 atoms, 60 k-points) to 60 s (140 atoms, 10 k-points, cell with vacuum) on 16 vCPUs, summing to 7.9 min.", "r²SCAN+rVV10 single point with band energies, 5 runs (cell with vacuum): from 45 s (84 atoms, 20 k-points, bands at 38 k-points) to 2.2 min (140 atoms, 10 k-points, bands at 22 k-points) on 16 vCPUs, summing to 6.4 min.", "r²SCAN+rVV10 single point with band energies, 2 runs (28 atoms, bands at 1 k-point): 19 s (24 k-points) and 22 s (32 k-points) on 4 vCPUs (Intel Xeon).", "HSE06 single point with band energies (28 atoms, 24 k-points, bands at 5 k-points): 16 s on 16 vCPUs (Intel Xeon).", "HSE06 single point, 5 runs (cell with vacuum): from 48 s (56 atoms, 9 k-points) to 2.0 min (84 atoms, 6 k-points) on 16 vCPUs, summing to 6.7 min.", "Together these used 17 vCPU-hours.", "These runs were for 5 cuts of its faces together."]}}